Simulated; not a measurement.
{"formula": "Na3Ce3SnS8", "space_group": "R-3m", "property": "Bader charges", "method": {"name": "r²SCAN+rVV10, with Bader's analysis of the density", "program": "our DFT code", "known_error": "In our tests on over 100 crystals, our DFT code's and VASP's mean charges of an element differed by 0.01 e in the median, and by about 0.3 e at most, in perchlorates, where our DFT code's match a calculation with all the electrons."}, "notes": ["Sites are numbered by element in the order of the structure's list, and are given only where an element's atoms differ by 0.05 e or more.", "A Bader charge is not an oxidation state: in a salt it's usually smaller, and in an alloy it also counts how the atoms share the space.", "Our own script averages the atoms' charges, and gives any maximum of the density on a bond between two like atoms of a non-metal or metalloid to those atoms.", "Electrons between the atoms, as in an electride, count as an atom's unless the density has a maximum there.", "The values leave out spin–orbit coupling.", "The remaining notes are on the crystal's structure and ground state.", "r²SCAN leaves the 4f electron of trivalent Ce at the Fermi level, which can make an insulator a metal. A partly filled 4f shell has several states in r²SCAN, and a calculation can end in one that is up to 0.1 eV per atom above the lowest.", "r²SCAN+rVV10 can give a metal moments that are too large, or that the real one lacks, and can choose the wrong order."], "caution": "The crystal's structure or ground state is in some doubt; see the notes after the results.", "values": {"mean_charges_e": {"Na": 0.86, "Ce": 1.9, "Sn": 1.57, "S": -1.23}, "charges_of_unlike_sites_e": {"S1": -1.33, "S2": -1.2}, "mean_basin_volumes_Å3": {"Na": 9.3, "Ce": 20.2, "Sn": 15.9, "S": 33.6}}, "structure": {"cell": {"a": 8.138, "c": 19.667}, "sites": [["Na", "9d", 0.5, 0, 0.5], ["Ce", "9e", 0.5, 0, 0], ["Sn", "3a", 0, 0, 0], ["S", "6c", 0, 0, 0.2543], ["S", "18h", 0.1781, 0.8219, 0.5915]], "relaxed_in": "r²SCAN+rVV10", "starting_structure": "a calculated one from the Alexandria database"}, "ground_state": {"method": "r²SCAN+rVV10", "program": "our DFT code", "energy_above_hull_meV_per_atom": 48, "magnetic_order": "antiferromagnetic", "kind_of_order_is_decided_in_this_method": false}, "notes_on_the_results": {"notes": ["The remaining notes are on the crystal's structure and ground state.", "The magnetic order is undecided, since the lowest states are too close to rank with confidence.", "The magnetic order is in doubt, since the runs that ranked the orders may have filled the orbitals differently."]}, "run_times": {"this_property": ["Our DFT code, r²SCAN+rVV10 single point with Bader charges (30 atoms, 108 k-points, spin-polarised): 3.1 min on 16 vCPUs (Intel Xeon)."]}}